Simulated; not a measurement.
{"formula": "YPdPt4Al2", "space_group": "I4/mmm", "property": "orbital make-up of the electronic states", "method": {"name": "r²SCAN, with Löwdin's projections of the states", "program": "our DFT code", "known_error": "In our tests on 61 crystals, our DFT code and VASP agreed within 0.05 eV on a centre and 1 point on a share nine times in ten, but another choice of orbitals often changes a share by 10 to 60% of itself, and typically moves a centre by 0.1 eV, or by 0.3 for an early metal's d and 0.7 for a metal's p."}, "notes": ["Our DFT code projects the states on free atoms' orbitals, made orthogonal by Löwdin's method, and our own script averages over energy, so counts and shares are approximate.", "A shell's centre is the mean energy of the middle 80% of its filled states, over all its element's atoms, and its marks are the means around their 10% and 90% points. Its count includes its share of the bonds, so a formally empty shell has one too.", "Energies are from the Fermi level, and states are counted down to −12 eV, or −17 for Y 4d and Al 3p. A shell may have gaps between its marks, so its centre is a mean and needn't be a level. Weight in a distant band can pull a mark far out, and the centre too.", "Densities of states are of both spins, and are converged to about 5%, except beside narrow peaks and in dips. Those at the Fermi level are averaged over about 0.1 eV, so beside a steep edge they take in its tail.", "The rest of the states lies in shells that aren't named, such as most elements' outer s, or in no orbital, as between the atoms. Most metals' empty p shells aren't projected on, so their neighbours' counts and shares take in part of that weight.", "The d shell of Y is wide enough to take in part of the neighbours' states, so its weight in the filled states and at the Fermi level can be too high.", "These states are calculated without spin–orbit coupling, which would split Pt 5d."], "structure": {"cell": {"a": 4.09, "c": 15.087}, "sites": [["Y", "2a", 0, 0, 0], ["Pd", "2b", 0, 0, 0.5], ["Pt", "8g", 0, 0.5, 0.1442], ["Al", "4e", 0, 0, 0.2525]], "relaxed_in": "r²SCAN", "starting_structure": "a calculated one, made by putting other elements into a structure from the Materials Project or the Crystallography Open Database and relaxing it with the learned potential PET-OMat"}, "values": {"filled_shells": {"Y 4d": {"electrons_per_atom": 2.1, "centre_eV": -3.32, "lower_mark_eV": -5.7, "upper_mark_eV": -0.8}, "Pd 4d": {"electrons_per_atom": 9.3, "centre_eV": -2.99, "lower_mark_eV": -4.7, "upper_mark_eV": -1.5}, "Pt 5d": {"electrons_per_atom": 9.0, "centre_eV": -3.91, "lower_mark_eV": -6.0, "upper_mark_eV": -1.9}, "Al 3p": {"electrons_per_atom": 2.2, "centre_eV": -5.19, "lower_mark_eV": -8.8, "upper_mark_eV": -1.1}}, "states_at_the_fermi_level_per_eV_per_atom": 0.2, "mean_states_per_eV_per_atom_in_ranges_from_the_fermi_level": {"−1.5 to 0 eV": 0.39, "−0.3 to 0 eV": 0.23, "0 to 0.3 eV": 0.19, "0 to 1.5 eV": 0.28}, "shares_at_the_fermi_level_percent": {"Pt 5d": 34, "Al 3p": 23, "Y 4d": 13, "Pd 4d": 10, "the rest": 21}, "states_at_the_fermi_level_per_eV_per_atom_of_its_element": {"Y 4d": 0.2, "Pd 4d": 0.15, "Pt 5d": 0.13, "Al 3p": 0.18}}, "ground_state": {"method": "r²SCAN", "program": "our DFT code", "energy_above_hull_meV_per_atom": 0, "magnetic_order": "none"}, "notes_on_the_results": {"notes": ["Within 1.5 eV of the Fermi level the density of states, per eV and atom and averaged over about 0.1 eV, is highest (0.79) at −1.20 eV. Within 1.5 eV of the Fermi level it is lowest (0.19) at +0.25 eV."]}, "run_times": {"this_property": ["Our DFT code, r²SCAN single point with density of states (8 atoms, 9×9×9 k-mesh, 17×17×17 k-mesh for the density of states): 20 s on 16 vCPUs (AMD EPYC)."]}}